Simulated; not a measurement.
{"material": "amorphous Si₇₇B₂₃ oxynitride with 77% N", "nominal_atomic_percent": {"B": 9.74, "N": 44.39, "O": 13.26, "Si": 32.61}, "how_its_cells_were_made": "The learned potential PET-MAD-S 1.6 cooled 6 melts of about 98 atoms (starting temperature 3700 to 4200 K) at 100 to 120 K/ps, with its pressure corrected to DFT's, to 45% of their starting temperature, and then to 300 K in a few ps. VASP, in r²SCAN+rVV10 without spin, then relaxed each glass's atoms and volume at 0 K. Springs kept the hot anions from pairing. So fast a quench leaves more disorder than a real glass has, and the composition may really crystallise or unmix.", "cell": "Number 1 of 6. One cell's values scatter about the glass's.", "atoms_in_the_cell": {"B": 10, "N": 44, "O": 13, "Si": 32}, "structure": {"method": "A learned potential's quench, last relaxed in r²SCAN+rVV10 by our DFT code.", "cubic_cell_side_angstrom": 10.258, "positions_angstrom": {"B": [[5.76, 5.35, 3.57], [1.42, 0.08, 7.36], [0.48, 2.33, 1.15], [1.16, 8.84, 2.6], [9.08, 7.57, 2.22], [2.49, 7.23, 1.38], [1.63, 0.53, 9.85], [10.06, 2.06, 7.44], [5.78, 4.98, 0.95], [8.4, 1.24, 1.88]], "N": [[6.35, 2.89, 7.88], [5.11, 2.31, 3.43], [3.25, 3.49, 1.16], [7.25, 9.64, 7.61], [9.62, 5.16, 4.96], [7.91, 3.7, 3.98], [1.18, 1.68, 7.11], [9.78, 1.49, 1.95], [2.93, 7.35, 7.58], [6.86, 1.51, 5.41], [3.86, 9.89, 4.1], [4.29, 1.72, 6.23], [2.41, 8.17, 2.48], [1.13, 10.06, 3.37], [2.59, 4.25, 6.05], [8.62, 7.64, 6.09], [1.04, 7.56, 9.44], [6.15, 9.02, 0.22], [2.09, 9.62, 6.12], [1.37, 1.96, 0.02], [3.29, 7.05, 4.84], [3.67, 2.91, 8.67], [0.01, 8.24, 1.83], [6.74, 9.04, 4.72], [0.56, 3.76, 1.7], [5.22, 5.47, 8.28], [6.08, 6.28, 0.48], [5.52, 4.71, 2.34], [7.67, 1.12, 3.15], [5.08, 5.02, 4.79], [2.21, 10.06, 8.71], [8.89, 9.21, 9.87], [9.1, 6.11, 2.4], [10.23, 9.58, 7.38], [9.18, 3.11, 6.83], [0.71, 7.54, 5.58], [7.86, 8.38, 2.23], [9.29, 10.09, 4.77], [5.79, 7.25, 6.39], [3.46, 7.63, 0.29], [1.71, 5.99, 1.54], [5.13, 7.82, 2.62], [6.95, 6.27, 4.0], [2.52, 1.78, 4.61]], "O": [[3.08, 4.44, 3.37], [10.24, 5.78, 7.57], [10.21, 2.33, 4.46], [7.32, 7.3, 8.66], [5.72, 3.91, 0.08], [7.81, 4.74, 8.92], [1.15, 9.91, 0.52], [4.94, 8.33, 8.46], [9.75, 5.67, 10.18], [7.35, 4.92, 6.43], [9.26, 1.39, 8.44], [1.69, 4.65, 9.31], [7.64, 0.84, 0.82]], "Si": [[10.11, 0.93, 3.61], [7.1, 8.37, 6.29], [2.11, 4.43, 1.99], [6.47, 8.7, 8.85], [6.7, 5.9, 9.17], [5.13, 7.73, 0.85], [9.9, 8.87, 5.88], [8.43, 5.32, 3.73], [0.66, 5.9, 9.04], [2.24, 0.1, 4.61], [6.27, 5.82, 5.67], [9.85, 6.39, 6.12], [7.66, 0.2, 4.56], [2.55, 2.56, 6.24], [4.19, 1.3, 4.52], [4.32, 3.49, 2.47], [8.93, 10.05, 8.32], [5.84, 1.82, 6.72], [3.34, 5.21, 4.95], [2.5, 3.24, 9.77], [3.74, 8.26, 3.56], [2.56, 8.3, 9.06], [2.3, 7.88, 6.06], [0.05, 5.41, 1.4], [6.81, 2.4, 3.88], [9.31, 3.48, 5.15], [0.16, 8.65, 0.18], [5.05, 3.76, 8.78], [6.66, 7.96, 3.38], [7.67, 9.45, 0.83], [7.79, 3.82, 7.58], [4.6, 6.95, 7.62]]}}, "density": {"method": "The volume that VASP's r²SCAN+rVV10 gave after the learned potential's quench.", "known_error": "It was 4% from the measured density (root mean square) in 45 oxide glasses and dense films.", "g_per_cm3": 2.82}, "thermal_conductivity": {"method": "Calculated by the harmonic theory of Allen and Feldman, in r²SCAN+rVV10 without spin, by our plane-wave PAW DFT code. That relaxed the cell's atoms again at its volume, to 0.003 eV/Å, and found its force constants by perturbation theory, at 500 eV and Γ. They were interpolated to 4×4×4 wavevectors, with the long-ranged forces of the Born charges. A mode's diffusivity sums its couplings to the others by the heat flux, and we gave that sum's delta function a Gaussian's standard deviation of 2 meV, which is four spacings of the lower half of the modes. The modes have Bose–Einstein statistics, and the structure is frozen at every temperature. Anharmonicity, the long free paths of sound waves, any electrons' heat and a film's interfaces are left out.", "known_error": "It usually reads low, and it failed its check on films. For about 55 bulk oxide glasses at room temperature, it gave a median 0.8 of the measured value, and 0.65 to 1.1 for eight in ten. About a quarter of those were measured as diffusivities, which we multiplied by our own heat capacities. For 19 oxide and nitride films the median was 0.8 too, but that range was 0.5 to 1.6, and it predicted the changes between one laboratory's films no better than assuming none. In–Zn and In–Ga–Zn oxides read 0.45 to 0.75, and no oxide of Hf or Zr could be checked. Other temperatures are nearly unchecked, and the cold values can be much lower still, as Si₃N₄'s was at 100 K.", "cautions": ["Some of these results are doubtful; see the notes after them."], "at_300_k_w_per_m_k": 1.2, "along_x_y_and_z_at_300_k_w_per_m_k": [1.18, 1.19, 1.23], "by_temperature_w_per_m_k": {"100 K": 0.417, "150 K": 0.685, "200 K": 0.9, "250 K": 1.07, "300 K": 1.2, "400 K": 1.38, "500 K": 1.49, "600 K": 1.57}, "notes_on_the_results": {"cautions": ["In this cell, halving or doubling the Gaussian changes the value at 100 K by 13%."]}}, "dielectric_response": {"method": "Perturbation theory in r²SCAN+rVV10 by our DFT code, on a shifted 2×2×2 mesh, with the ions' part from the harmonic modes at Γ. One soft mode can dominate that part in a cell.", "known_error": "These weren't themselves checked against measurements. In 356 oxide cells both constants were a median 2% above those of a method in VASP, whose static constant erred by about 25% against measured oxides. That one was 1.6 to 1.8 times too high for five of nine films with much La or Zr, and only 0.4 to 0.6 of the four highest measured constants, those of Nb₂O₅, SrTa₂O₆, LaLuO₃ and a bismuth borate.", "electronic_dielectric_constant": 3.71, "static_dielectric_constant": 7.38, "mean_born_charges_e": {"B": 2.21, "N": -2.3, "O": -1.93, "Si": 3.26}}, "run_times": ["r²SCAN+rVV10 relaxation, perturbation theory with a field and Allen–Feldman sums in our DFT code (99 atoms): 412 s on 16 vCPUs (AMD EPYC)."]}